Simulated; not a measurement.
{"material": "amorphous Zn₀.₈Ta₀.₂O₁.₃ on monolayer WS₂", "family": "amorphous insulators on monolayer channels", "design": {"channel": "WS2", "host": "Zn", "guest": "Ta", "share": 0.2, "nitrogen": 0}, "what": "one cell of amorphous Zn₀.₈Ta₀.₂O₁.₃", "formula": "Ta10Zn40O65", "method": "Quenched from the melt with the learned potential PET-MAD, which also gave the vibrations, and relaxed with its cell in r²SCAN (our DFT code). The gap with vibrations is from one snapshot, so its difference from the gap at rest is noisy. A gap is at Γ. It passes over one filled level for every 20 anions, and up to as many empty ones that are spread over fewer than ten atoms. The optical permittivity is from r²SCAN in VASP.", "check_against_measurements": {"summary": "This method failed its check, against 20 barriers for holes by photoemission on MoS₂ and WS₂ of one or more layers. A change of insulator was 1.31 eV off (root mean square), where 0.5 was allowed and predicting no change gives 1.28. The values were 1.0 eV off, and the worst, one each of TiO₂ and ZnO, 2.5 eV. Three changes of channel on silica were 0.95 eV off, against 0.57. Six conduction edges by internal photoemission were from 0.4 eV too low to 1.4 eV too high. These figures are from before hydrogen was tethered to the anions in the melt. The channel's gap, which the barrier for electrons subtracts, is unchecked, as are the density, the permittivity and the bonds.", "properties": {}}, "caveats": ["By our own rule, a cell is partly crystallised if its cations' strongest Bragg peak is over half a perfect crystal's. Glassy ones have 0.15 to 0.4 of it, and some lie between.", "The hybrid's gaps of these glasses can miss those of real films by about 2 eV either way. Silica's is 9.9 eV against a measured 8.9 (Afanas'ev and Stesmans, 2000)."], "quench_ps": 15.0, "partly_crystallised": false, "density_g_cm3": 6.322, "optical_permittivity_zz": 4.002, "gap_ev": {"r2scan": 2.501, "hse06": 3.724, "dielectric_dependent_pbe0": 4.457, "dielectric_dependent_pbe0_with_vibrations": 4.365}, "cations": {"Ta": {"anions_around": 5.5, "median_bond_angstrom": 1.958}, "Zn": {"anions_around": 4.1, "median_bond_angstrom": 1.983}}, "largest_force_left_ev_angstrom": 0.062, "structure_from_learned_potential": {"lattice_angstrom": [[11.316, 0.0, 0.0], [0.0, 11.316, 0.0], [0.0, 0.0, 11.316]], "sites_fractional": [["Zn", 0.5878, 0.5935, 0.36], ["Zn", 0.3572, 0.5835, 0.2801], ["Ta", 0.6209, 0.9953, 0.0287], ["Ta", 0.4821, 0.8446, 0.4416], ["Zn", 0.2572, 0.8916, 0.9615], ["O", 0.5748, 0.2746, 0.5676], ["O", 0.3483, 0.287, 0.9957], ["O", 0.1977, 0.5937, 0.3215], ["Zn", 0.5186, 0.2566, 0.0167], ["Zn", 0.8647, 0.7749, 0.556], ["O", 0.5643, 0.6933, 0.499], ["O", 0.3023, 0.3849, 0.6104], ["Zn", 0.1947, 0.9164, 0.4875], ["O", 0.9542, 0.727, 0.7123], ["O", 0.5031, 0.9424, 0.1225], ["O", 0.2459, 0.0606, 0.0029], ["O", 0.7052, 0.7866, 0.6805], ["O", 0.8565, 0.7055, 0.9655], ["O", 0.5931, 0.3971, 0.9723], ["Ta", 0.7601, 0.9258, 0.7548], ["O", 0.7781, 0.6039, 0.5524], ["Zn", 0.2097, 0.1799, 0.4002], ["Ta", 0.9043, 0.5299, 0.4749], ["Zn", 0.4532, 0.7792, 0.1407], ["Zn", 0.7329, 0.7851, 0.2697], ["Zn", 0.12, 0.4385, 0.2845], ["Zn", 0.4954, 0.7896, 0.8695], ["O", 0.62, 0.8879, 0.3574], ["O", 0.1387, 0.0786, 0.5253], ["Ta", 0.2518, 0.4404, 0.019], ["O", 0.9803, 0.0178, 0.0934], ["Zn", 0.4781, 0.1138, 0.3393], ["Zn", 0.6727, 0.2174, 0.2163], ["O", 0.8504, 0.482, 0.0724], ["O", 0.9942, 0.7431, 0.1584], ["O", 0.5131, 0.4917, 0.6254], ["O", 0.9234, 0.0731, 0.3566], ["Zn", 0.1622, 0.7035, 0.168], ["O", 0.6417, 0.8925, 0.8895], ["Zn", 0.9742, 0.6011, 0.0401], ["O", 0.3375, 0.1379, 0.7284], ["Zn", 0.8902, 0.1676, 0.0965], ["O", 0.3938, 0.4993, 0.1325], ["Zn", 0.189, 0.6616, 0.4817], ["Zn", 0.9632, 0.0587, 0.5285], ["O", 0.9561, 0.5066, 0.3044], ["O", 0.3606, 0.8789, 0.8192], ["O", 0.1442, 0.5664, 0.0589], ["O", 0.7213, 0.1184, 0.0862], ["Zn", 0.9128, 0.8607, 0.0508], ["Zn", 0.4971, 0.5323, 0.988], ["O", 0.2838, 0.8152, 0.1188], ["O", 0.8644, 0.2829, 0.2219], ["O", 0.465, 0.7133, 0.296], ["O", 0.8301, 0.3274, 0.7931], ["O", 0.8436, 0.84, 0.3948], ["Zn", 0.8495, 0.6341, 0.8122], ["Zn", 0.7034, 0.7211, 0.0189], ["O", 0.8578, 0.1973, 0.5427], ["O", 0.5033, 0.9246, 0.5828], ["O", 0.6529, 0.1341, 0.3631], ["O", 0.3899, 0.9683, 0.361], ["O", 0.5245, 0.1024, 0.9408], ["O", 0.8957, 0.9405, 0.6387], ["O", 0.0761, 0.0409, 0.7992], ["Zn", 0.2836, 0.1941, 0.1338], ["Zn", 0.7108, 0.2575, 0.4705], ["O", 0.1508, 0.8624, 0.6503], ["Zn", 0.0459, 0.0166, 0.2525], ["Zn", 0.3436, 0.5135, 0.7278], ["Zn", 0.0687, 0.5943, 0.7162], ["O", 0.4678, 0.4625, 0.3846], ["O", 0.802, 0.4, 0.4192], ["O", 0.3737, 0.2333, 0.4276], ["Zn", 0.4742, 0.3774, 0.2247], ["O", 0.2007, 0.3547, 0.162], ["O", 0.9781, 0.5119, 0.84], ["Ta", 0.0003, 0.3404, 0.8384], ["Zn", 0.3491, 0.1447, 0.8938], ["Zn", 0.7631, 0.9987, 0.3733], ["Zn", 0.3072, 0.7728, 0.6834], ["O", 0.1114, 0.8163, 0.9014], ["O", 0.5384, 0.6974, 0.0107], ["O", 0.6485, 0.3876, 0.2219], ["Zn", 0.4225, 0.0025, 0.7004], ["O", 0.0057, 0.6737, 0.4665], ["O", 0.7371, 0.8677, 0.113], ["O", 0.6968, 0.0718, 0.7275], ["O", 0.3516, 0.5189, 0.8955], ["O", 0.0969, 0.3146, 0.41], ["O", 0.6977, 0.565, 0.7848], ["O", 0.477, 0.6919, 0.7319], ["Zn", 0.1353, 0.3586, 0.5718], ["Ta", 0.0373, 0.8785, 0.7711], ["Ta", 0.8063, 0.4511, 0.2243], ["Zn", 0.1753, 0.1255, 0.6883], ["O", 0.1289, 0.8805, 0.3327], ["O", 0.978, 0.2294, 0.9609], ["O", 0.2021, 0.1005, 0.2497], ["O", 0.881, 0.9227, 0.8687], ["O", 0.0024, 0.472, 0.591], ["O", 0.7308, 0.609, 0.2714], ["O", 0.069, 0.2699, 0.7058], ["Zn", 0.2726, 0.9411, 0.2367], ["Ta", 0.4436, 0.3568, 0.5197], ["O", 0.2223, 0.6178, 0.6549], ["O", 0.1537, 0.3782, 0.901], ["Ta", 0.6074, 0.6285, 0.6518], ["Zn", 0.9367, 0.2484, 0.3809], ["Zn", 0.7886, 0.2043, 0.6928], ["Zn", 0.7104, 0.4134, 0.8649], ["Zn", 0.0809, 0.0836, 0.9666], ["Zn", 0.9885, 0.7771, 0.3247], ["O", 0.4719, 0.211, 0.1899], ["O", 0.3177, 0.7836, 0.4995]]}, "structure_after_r2scan": {"lattice_angstrom": [[11.12, -0.047, -0.004], [-0.047, 11.47, 0.059], [-0.004, 0.059, 11.253]], "sites_fractional": [["Zn", 0.5886, 0.5907, 0.3674], ["Zn", 0.3587, 0.5834, 0.277], ["Ta", 0.6221, 0.9939, 0.0302], ["Ta", 0.4832, 0.8421, 0.4439], ["Zn", 0.2595, 0.8935, 0.961], ["O", 0.5898, 0.2789, 0.5817], ["O", 0.3442, 0.2859, 0.9899], ["O", 0.1978, 0.5921, 0.3206], ["Zn", 0.5181, 0.2575, 0.0087], ["Zn", 0.8696, 0.7763, 0.5549], ["O", 0.5653, 0.6928, 0.5029], ["O", 0.3039, 0.3846, 0.6114], ["Zn", 0.195, 0.9196, 0.487], ["O", 0.9589, 0.7294, 0.7092], ["O", 0.5, 0.9448, 0.1242], ["O", 0.2467, 0.0591, 0.0029], ["O", 0.7071, 0.785, 0.6844], ["O", 0.8581, 0.7069, 0.963], ["O", 0.5947, 0.3971, 0.9763], ["Ta", 0.7567, 0.9288, 0.751], ["O", 0.777, 0.5995, 0.557], ["Zn", 0.2127, 0.1808, 0.4002], ["Ta", 0.9029, 0.5307, 0.4722], ["Zn", 0.4568, 0.7807, 0.1429], ["Zn", 0.7338, 0.7804, 0.2708], ["Zn", 0.1201, 0.4383, 0.2803], ["Zn", 0.493, 0.7866, 0.8712], ["O", 0.6213, 0.8863, 0.3542], ["O", 0.1388, 0.0801, 0.525], ["Ta", 0.248, 0.4374, 0.0146], ["O", 0.9808, 0.0186, 0.0945], ["Zn", 0.4734, 0.1108, 0.3411], ["Zn", 0.6608, 0.2134, 0.2114], ["O", 0.8373, 0.48, 0.0598], ["O", 0.9949, 0.7419, 0.156], ["O", 0.5145, 0.4905, 0.6304], ["O", 0.9202, 0.0774, 0.36], ["Zn", 0.164, 0.7, 0.1629], ["O", 0.6406, 0.8923, 0.8912], ["Zn", 0.9715, 0.6014, 0.0376], ["O", 0.3498, 0.1396, 0.724], ["Zn", 0.8926, 0.1684, 0.0974], ["O", 0.3924, 0.4957, 0.1339], ["Zn", 0.1909, 0.6597, 0.4806], ["Zn", 0.959, 0.0713, 0.5371], ["O", 0.9558, 0.5084, 0.2986], ["O", 0.364, 0.8825, 0.8176], ["O", 0.1407, 0.5629, 0.0588], ["O", 0.723, 0.1158, 0.0897], ["Zn", 0.9171, 0.8612, 0.0486], ["Zn", 0.5004, 0.5314, 0.9904], ["O", 0.2846, 0.8149, 0.1182], ["O", 0.8733, 0.2889, 0.217], ["O", 0.4684, 0.7103, 0.2971], ["O", 0.8188, 0.3246, 0.7967], ["O", 0.8458, 0.8387, 0.3943], ["Zn", 0.8485, 0.6411, 0.807], ["Zn", 0.7031, 0.727, 0.0147], ["O", 0.851, 0.2032, 0.5503], ["O", 0.5077, 0.9222, 0.5831], ["O", 0.6503, 0.1324, 0.3626], ["O", 0.3885, 0.9651, 0.3638], ["O", 0.5269, 0.1027, 0.9407], ["O", 0.895, 0.9419, 0.6372], ["O", 0.0823, 0.0402, 0.7961], ["Zn", 0.281, 0.1931, 0.1307], ["Zn", 0.7117, 0.2577, 0.4589], ["O", 0.1551, 0.8645, 0.65], ["Zn", 0.044, 0.019, 0.2567], ["Zn", 0.3442, 0.5141, 0.728], ["Zn", 0.0675, 0.5907, 0.7162], ["O", 0.4707, 0.4559, 0.3907], ["O", 0.8029, 0.4004, 0.4153], ["O", 0.3811, 0.2297, 0.438], ["Zn", 0.4707, 0.3757, 0.2274], ["O", 0.1964, 0.3508, 0.1581], ["O", 0.9685, 0.5077, 0.8338], ["Ta", 0.992, 0.3362, 0.8297], ["Zn", 0.3487, 0.1424, 0.8912], ["Zn", 0.7624, 0.9963, 0.3721], ["Zn", 0.3091, 0.7736, 0.6827], ["O", 0.1091, 0.8191, 0.9044], ["O", 0.5366, 0.6961, 0.0125], ["O", 0.6486, 0.3817, 0.2268], ["Zn", 0.4422, 0.0064, 0.7073], ["O", 0.006, 0.6715, 0.4634], ["O", 0.7378, 0.8672, 0.1138], ["O", 0.6823, 0.0681, 0.7237], ["O", 0.3521, 0.5187, 0.8967], ["O", 0.0998, 0.314, 0.4072], ["O", 0.6938, 0.568, 0.797], ["O", 0.4736, 0.691, 0.7328], ["Zn", 0.135, 0.3576, 0.5692], ["Ta", 0.039, 0.8811, 0.7705], ["Ta", 0.8059, 0.4486, 0.2199], ["Zn", 0.1837, 0.1273, 0.6854], ["O", 0.1284, 0.8835, 0.3327], ["O", 0.9779, 0.2272, 0.9559], ["O", 0.2053, 0.0996, 0.2512], ["O", 0.8803, 0.9253, 0.8664], ["O", 0.0033, 0.4709, 0.5871], ["O", 0.7318, 0.6046, 0.273], ["O", 0.0693, 0.266, 0.7024], ["Zn", 0.2728, 0.9405, 0.2342], ["Ta", 0.4496, 0.3535, 0.5284], ["O", 0.2229, 0.6177, 0.6548], ["O", 0.147, 0.3834, 0.8952], ["Ta", 0.6088, 0.6267, 0.658], ["Zn", 0.9369, 0.249, 0.3812], ["Zn", 0.7414, 0.2221, 0.6874], ["Zn", 0.7387, 0.4314, 0.9008], ["Zn", 0.0796, 0.0836, 0.9637], ["Zn", 0.9913, 0.7758, 0.3221], ["O", 0.4685, 0.2116, 0.191], ["O", 0.3181, 0.7814, 0.4978]]}, "run_times": ["r²SCAN and HSE06 on the channel in our DFT code, 2 runs (3 to 12 atoms): 22 to 28 s each on 16 vCPUs (AMD EPYC, Intel Xeon).", "melt, quench and vibrations of the glass with PET-MAD, 6 runs (115 atoms): 2,824 to 3,117 s each on 4 vCPUs (AMD EPYC).", "r²SCAN relaxation of the glass in our DFT code, 6 runs (115 atoms): 147 to 1,244 s each on 16 vCPUs (AMD EPYC, Intel Xeon).", "levels of the glass in our DFT code, once with HSE06 and twice with dielectric-dependent PBE0, 6 runs (115 atoms): 307 to 850 s each on 16 vCPUs (AMD EPYC, Intel Xeon).", "melt and quench of the film with PET-MAD, 16 runs (150 atoms): 2,291 to 3,642 s each on 4 vCPUs (AMD EPYC).", "relaxation of the sheet on the film with PET-MAD and D3, 16 runs (186 atoms): 314 to 884 s each on 4 vCPUs (AMD EPYC, Intel Xeon).", "r²SCAN+rVV10 relaxation of the stack in our DFT code, 16 runs (186 atoms): 72 to 226 s each on 16 vCPUs (AMD EPYC, Intel Xeon)."]}